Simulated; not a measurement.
{"film": "amorphous InGaZnO₄ of low density (5.24 g/cm³)", "defect": "one Cl in place of an O", "method": "Plane-wave PAW DFT in our DFT code, at the one k-point (¼, ¼, ¼) and at the film's own fixed lattice. r²SCAN found the structures, with the middle of a smooth cutoff at 330 eV in the searches and then at 540 eV. HSE06, DD-PBE0 and HISS are single points at those structures, at 510 eV. DD-PBE0 has 1/ε∞ = 0.307 of exact exchange, by the film's calculated ε∞, and HISS is a double range-separated hybrid. An even number of electrons was relaxed without spin, and then tested for a lower magnetic state in r²SCAN, but not in the hybrids. \"HSE06, relaxed\" is no single point, but has each structure converged again in HSE06. At each charge DFT relaxed starting structures about the site. Where a first round of those gave a form of the wanted sort, with an even number of electrons, a learned potential proposed more. The lowest form of that sort was taken, which needn't be the lowest in the cell. Where hops were searched, it then settled, step by step, into any lower minimum that it reaches with its charge kept, either over less than 0.2 eV or, if that minimum is no hop away, by a way no higher than its lowest hop. The film wasn't annealed about it. At +1 it's the ion Cl⁻ at the chosen O's site, or within 2.5 Å of it. At −1, r²SCAN searched for a form that traps two further electrons on metals, of which one lies within 4.2 Å of that site or of the ion. Where there is none, or the level (+1/−1) lies over the conduction edge, it's a shallow donor as far as this search shows, and any such trap is at most metastable. Its starts had the ion at or beside its site, so that form and level are for an ion that has had no time to diffuse away. Parting into a neutral vacancy and a distant ion is often lower, and is estimated apart, where both were calculated. That adds the vacancy's formation energy to that of the added ion that is its cell's lowest in r²SCAN, with no interaction or barrier. Charge 0 wasn't searched, since all three traps of one electron that we tested gave it to the band in a larger cell. A formation energy has the Fermi level at the same method's conduction edge, counts Cl from ½Cl₂ and O from ½O₂ at rest, and has Kumagai and Oba's correction for a charge's images. A level (q/q′) is the Fermi level at which those charges' lowest forms tie. Unless they say otherwise, levels are counted from the same method's conduction edge in the perfect cell, with its atoms at rest, so a positive one is in the band. The valence edge is that cell's highest filled level, and a level under it means that the holes would rather be in the band. Two charges' forms may lie at different places, and what is calculated from both then includes the energy of that move. A site that has no such form, as one that traps nothing, has no value. Two sites that lead to one form count once. Each quantity is over the sites that have it in all the methods shown, if there are at least four, and a method that lacks over a fifth of its sites isn't shown. Any groups are by the metals about the defect's anion, or for a level or a filling about the O that was taken out.", "film's_making": "The film is modelled by 8 cubic, periodic and stoichiometric cells of 168 atoms, with no surface and no hydrogen of their own. A learned potential cooled each from a melt, at 10 K/ps from 1,900 to 700 K, in a swollen box that it then released, which left it less dense, with wider voids. r²SCAN relaxed the cells to zero pressure, though a cube keeps a shear stress of about 1 GPa, and aged them: it put a vacancy (neutral, and +2) or a proton at each O, or a hydride beside each metal atom, relaxed, undid that and relaxed again, and kept any form that was over 0.04 eV lower with no O–O or metal–metal bond. A wider search can still find lower ones. A sputtered or ALD film isn't made so, and its structure may differ.", "known_errors": {"levels": "At 30 sites of ten such defects in three compositions, r²SCAN's search was repeated with up to twice the starts and other random shakes. Of their 55 forms, 51 kept their energy within 0.05 eV. The other four differed by 0.3 to 0.5 eV (20 to 35% of r²SCAN's mean gap), two each way, so a search can miss a lower form. The two that fell were among the five traps beside F or Cl, so the level (+1/−1) may well be too high, there by 0.15 eV. In cells four times as large, relaxed again in r²SCAN at the lower cutoff and with no new search, 55 formation energies moved by 0.13 eV, and 39 levels by 0.12 (root mean squares; both about 9% of that gap). Those of charged added O, of two holes and of two trapped electrons moved by up to 0.5. At the same structures, 16 r²SCAN levels differed in VASP by 0.04 eV, and 47 formation energies by 0.08 (root mean squares; 3 and 6% of that gap). At 15 sites this defect's formation energy at +1 was higher there, by 0.13 eV (9%) on average, for a reason that we haven't traced. From each method's conduction edge, 27 two-electron levels of added O, and of N, F or Cl in an O's place, lay on average 0.60 eV higher in r²SCAN than in the RPA with G₀W₀'s edge, and 0.42 higher in HSE06 (20 and 14% of G₀W₀'s gap). DD-PBE0's and HISS's differed from the RPA's by 2 and 4% of it (root mean squares)."}, "lab_check": {"levels": "No energy or level of this defect in an amorphous film was compared with a measurement, so those and their trends with composition are unchecked. In crystals, the enthalpies of making ZnCl₂, GaCl₃ and InCl₃ from their metals' oxides and Cl₂, with O₂ given off, were compared with measured ones, at 298 K and with r²SCAN's harmonic modes. HSE06's were 0.06 eV off for each Cl (a root mean square; 25% of these small enthalpies), within our bar of 0.2 eV, r²SCAN's 28%, DD-PBE0's 24% and HISS's 9%. HSE06's changes between metals were off by 12% of the measured changes, within our bar of 50%. None has dispersion, which would lower these open crystals, so errors may cancel there. HSE06's gap of amorphous InGaZnO₄ is 21% under measured ones, and DD-PBE0's and HISS's are 8 to 9% over."}, "density_g/cm³": 5.24, "sites": "8 in 8 cells, each an O that was chosen at random, apart from its cell's others", "of_which_had_their_hops_searched,_and_so_could_settle_lower": 8, "mean_gap_eV": {"r²SCAN": 1.39, "HSE06": 2.52, "DD-PBE0": 3.78, "HISS": 3.4, "HSE06, relaxed": 2.58}, "sites_with_a_form_from_r²SCAN's_search,_by_charge": {"+1": 8, "−1": 8}, "sites_with_both_even_charges,_by_the_stablest_at_the_conduction_edge": {"r²SCAN": {"+1": 8}, "HSE06": {"+1": 8}, "DD-PBE0": {"+1": 5, "−1": 3}, "HISS": {"+1": 7, "−1": 1}, "HSE06, relaxed": {"+1": 8}}, "the level (+1/−1) from the conduction edge, in eV": {"sites": 8, "mean": {"r²SCAN": 0.71, "HSE06": 0.53, "DD-PBE0": 0.06, "HISS": 0.31, "HSE06, relaxed": 0.49}, "standard_deviation": {"r²SCAN": 0.22, "HSE06": 0.24, "DD-PBE0": 0.24, "HISS": 0.25, "HSE06, relaxed": 0.24}, "least": {"r²SCAN": 0.38, "HSE06": 0.17, "DD-PBE0": -0.32, "HISS": -0.12, "HSE06, relaxed": 0.13}, "most": {"r²SCAN": 0.99, "HSE06": 0.85, "DD-PBE0": 0.38, "HISS": 0.66, "HSE06, relaxed": 0.83}, "note": "At 5 of the 8 the trap is shallow in r²SCAN, and a larger cell may not hold it."}, "the formation energy at charge +1, in eV": {"sites": 8, "mean": {"r²SCAN": 1.1, "HSE06": 1.44, "DD-PBE0": 1.94, "HISS": 1.87, "HSE06, relaxed": 1.48}, "standard_deviation": {"r²SCAN": 0.32, "HSE06": 0.31, "DD-PBE0": 0.32, "HISS": 0.35, "HSE06, relaxed": 0.31}, "least": {"r²SCAN": 0.68, "HSE06": 0.98, "DD-PBE0": 1.47, "HISS": 1.35, "HSE06, relaxed": 1.02}, "most": {"r²SCAN": 1.64, "HSE06": 1.92, "DD-PBE0": 2.4, "HISS": 2.35, "HSE06, relaxed": 1.95}}, "the formation energy at charge −1, in eV": {"sites": 8, "mean": {"r²SCAN": 2.53, "HSE06": 2.5, "DD-PBE0": 2.05, "HISS": 2.49, "HSE06, relaxed": 2.45}, "standard_deviation": {"r²SCAN": 0.45, "HSE06": 0.47, "DD-PBE0": 0.45, "HISS": 0.41, "HSE06, relaxed": 0.48}, "least": {"r²SCAN": 2.01, "HSE06": 1.79, "DD-PBE0": 1.37, "HISS": 1.89, "HSE06, relaxed": 1.75}, "most": {"r²SCAN": 3.43, "HSE06": 3.39, "DD-PBE0": 2.9, "HISS": 3.27, "HSE06, relaxed": 3.36}, "note": "At 5 of the 8 the trap is shallow in r²SCAN, and a larger cell may not hold it."}, "the Fermi level at which the ion at charge +1 would take two electrons and part into a neutral vacancy and a distant ion, from the conduction edge, in eV": {"sites": 7, "mean": {"r²SCAN": 0.6, "HSE06": 0.44, "DD-PBE0": -0.03, "HISS": 0.23, "HSE06, relaxed": 0.4}, "standard_deviation": {"r²SCAN": 0.17, "HSE06": 0.2, "DD-PBE0": 0.23, "HISS": 0.27, "HSE06, relaxed": 0.2}, "least": {"r²SCAN": 0.29, "HSE06": 0.12, "DD-PBE0": -0.37, "HISS": -0.13, "HSE06, relaxed": 0.09}, "most": {"r²SCAN": 0.83, "HSE06": 0.63, "DD-PBE0": 0.25, "HISS": 0.65, "HSE06, relaxed": 0.59}}, "the energy of filling the same site's vacancy from ½Cl₂, from charge 0 to +1, with electrons at the conduction edge, in eV": {"sites": 7, "mean": {"r²SCAN": -2.64, "HSE06": -2.19, "DD-PBE0": -1.82, "HISS": -2.25, "HSE06, relaxed": -2.15}, "standard_deviation": {"r²SCAN": 0.46, "HSE06": 0.51, "DD-PBE0": 0.55, "HISS": 0.63, "HSE06, relaxed": 0.51}, "least": {"r²SCAN": -3.22, "HSE06": -2.8, "DD-PBE0": -2.57, "HISS": -3.16, "HSE06, relaxed": -2.77}, "most": {"r²SCAN": -1.88, "HSE06": -1.43, "DD-PBE0": -1.02, "HISS": -1.43, "HSE06, relaxed": -1.39}}, "the energy of filling the same site's vacancy from ½Cl₂, from charge +2 to +1, with electrons at the conduction edge, in eV": {"sites": 7, "mean": {"r²SCAN": -2.85, "HSE06": -2.79, "DD-PBE0": -3.42, "HISS": -3.41, "HSE06, relaxed": -2.83}, "standard_deviation": {"r²SCAN": 0.51, "HSE06": 0.52, "DD-PBE0": 0.5, "HISS": 0.48, "HSE06, relaxed": 0.52}, "least": {"r²SCAN": -3.6, "HSE06": -3.61, "DD-PBE0": -4.2, "HISS": -4.19, "HSE06, relaxed": -3.66}, "most": {"r²SCAN": -2.27, "HSE06": -2.31, "DD-PBE0": -2.93, "HISS": -2.91, "HSE06, relaxed": -2.38}}}